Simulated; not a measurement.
{"formula": "ScZr5Ru4", "space_group": "P4/mmm", "property": "Mössbauer parameters", "of": {"nucleus": "99Ru"}, "method": {"name": "r²SCAN", "program": "dft", "known_error": "In our tests its isomer shifts missed 11 measured ones by 0.06 mm/s on average, of a range of 1.9."}, "notes": ["The parameters are for atoms at rest. Velocities are for the γ ray of 89.4 keV. The coupling is eQVzz, for the excited level's tabulated quadrupole moment Q of +231 mb (Stone, IAEA, INDC(NDS)-0833, 2021). A site's number counts its element's sites in the structure's order.", "The hyperfine field rests on the calculated magnetic order, leaves out its orbital and dipolar parts, which can be as large, and isn't given as a value. In our tests on two oxides, with parallel spins, it was 0.9 and 2.9 times the measured one.", "The isomer shift is against Ru metal, from the density at the nucleus by a straight line that is fitted to the measured shifts of 11 sites. Four of those are complex ions, which we calculated in salts of our own choice. We haven't compared this nucleus's calculated couplings with measured ones.", "The gradients are those of the magnetic state, whose order, uneven filling of the orbitals or slight distortion can give a site a gradient or an asymmetry that the structure's symmetry forbids.", "The remaining notes are on the crystal's structure and ground state.", "r²SCAN can give a metal moments that are too large, or that the real one lacks, and can choose the wrong order."], "caution": "The crystal's structure or ground state is in some doubt; see the notes after the results.", "values": {"sites": {"Ru1": {"isomer_shift_mm_per_s": -0.02, "quadrupole_coupling_mm_per_s": -0.02, "Vzz_1e21_V_per_m2": -0.31, "asymmetry": 0, "Vzz_axis": "along c", "contact_hyperfine_field_T": null}, "Ru2": {"isomer_shift_mm_per_s": -0.05, "quadrupole_coupling_mm_per_s": 0.0, "Vzz_1e21_V_per_m2": 0.046, "asymmetry": 0, "Vzz_axis": "along c", "contact_hyperfine_field_T": null}}, "mean_isomer_shift_mm_per_s": -0.03}, "structure": {"cell": {"a": 3.261, "c": 17.533}, "sites": [["Sc", "1a", 0, 0, 0], ["Zr", "1d", 0.5, 0.5, 0.5], ["Zr", "2h", 0.5, 0.5, 0.1284], ["Zr", "2h", 0.5, 0.5, 0.3138], ["Ru", "2g", 0, 0, 0.2206], ["Ru", "2g", 0, 0, 0.4068]], "relaxed_in": "r²SCAN", "starting_structure": "a calculated one from the Alexandria database"}, "ground_state": {"method": "r²SCAN", "program": "dft", "energy_above_hull_meV_per_atom": 54, "magnetic_order": "ferromagnetic", "kind_of_order_is_decided_in_this_method": false}, "notes_on_the_results": {"notes": ["At Ru1 the calculation gives a contact hyperfine field of −2.1 T, counted as positive along the crystal's net spin moment.", "At Ru2 the calculation gives a contact hyperfine field of −1.4 T, counted as positive along the crystal's net spin moment.", "By Löwdin's projections, Ru1's d orbitals hold 7.43 electrons, and dxy + dx²−y² − (dxz + dyz)/2 − dz² is −0.01, with z along the axis of Vzz; Ru2's d orbitals hold 7.43 electrons, and dxy + dx²−y² − (dxz + dyz)/2 − dz² is −0.02, with z along the axis of Vzz. These counts move charge from anions to cations, so they compare only between sites with like neighbours, and to about 0.03 electron. A positive imbalance makes Vzz more positive, but uneven p orbitals, which aren't counted, often outweigh it.", "The remaining notes are on the crystal's structure and ground state.", "The magnetic order is undecided, since the lowest states are too close to rank with confidence."]}, "run_times": {"this_property": ["r²SCAN single point with electric field gradients, 3 runs (10 atoms, spin-polarised): from 52 s to 2.6 min (both of those: 1,024 k-points) on 16 vCPUs (Intel Xeon), summing to 4.6 min.", "r²SCAN single point (10 atoms, 484 k-points, spin-polarised): 37 s on 16 vCPUs (Intel Xeon).", "Together these used 83 vCPU-minutes."]}}